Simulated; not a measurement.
{"formula": "BaSr2MgSi2O8", "space_group": "P-3m1", "property": "large polarons", "method": {"name": "r²SCAN, by Fröhlich's model and Feynman's solution of it, from the band masses, the Born charges and the vibrations at Γ", "program": "dft", "known_error": "In our tests on six simple semiconductors and halides, the electrons' coupling lay within 20% of the value that follows from measurements in five (listed by Devreese, arXiv:cond-mat/0004497) and was half of it in CuCl (whose measured phonon we took from memory), and holes, edges of d or f bands and compounds of Pb, Bi or Po weren't tested."}, "notes": ["Masses are in electron masses, at the polar phonons' energy from each band edge, and α is the Fröhlich coupling. The model leaves out short-range forces, which can trap a carrier whatever its α.", "The remaining notes are on the crystal's structure and ground state.", "The gap in r²SCAN is typically 20 to 30% too narrow, by our tests."], "structure": {"cell": {"a": 5.495, "c": 7.02}, "sites": [["Ba", "1a", 0, 0, 0], ["Sr", "2d", "1/3", "2/3", 0.3381], ["Mg", "1b", 0, 0, 0.5], ["Si", "2d", "1/3", "2/3", 0.7706], ["O", "2d", "1/3", "2/3", 0.9988], ["O", "6i", 0.1751, 0.8249, 0.6771]], "relaxed_in": "r²SCAN", "starting_structure": "a calculated one from the Materials Project"}, "values": {"electron_frohlich_coupling": 2.86, "electron_polaron_binding_meV": 148, "electron_polaron_mass_m_e": 0.79, "hole_frohlich_coupling": 8.02, "hole_polaron_binding_meV": null, "hole_polaron_mass_m_e": null, "mean_longitudinal_polar_phonon_meV": 49}, "ground_state": {"method": "r²SCAN", "program": "dft", "energy_above_hull_meV_per_atom": 0, "magnetic_order": "none"}, "notes_on_the_results": {"notes": ["ε∞ is 3.14 and ε₀ is 15.5, and 1/ε∞ − 1/ε₀, as a mean over directions, is 0.252. The longitudinal polar modes that screen most lie between 23 and 126 meV. One mean stands for them only roughly.", "Electrons, at Γ: the conductivity mass is 0.43, and α uses ⟨√m⟩² = 0.43. Summed over the polar modes, α is 2.86, and with a mean phonon of 50 meV the length √(ħ/2mω) is 13.4 Å. The polaron is bound by 148 meV, and its mass is 0.79.", "Holes, at K: the conductivity mass is 3.5, and α uses ⟨√m⟩² = 3.2. Summed over the polar modes, α is 8.02, and with a mean phonon of 49 meV the length √(ħ/2mω) is 4.9 Å. The polaron is bound by 477 meV, and its mass is 140. With the band's anisotropy, the coupling adds to the polaron's mass, to first order, as α = 9.25 would in a round band. By direction and band, the masses run from about 1.4 to 6.1 or more, so one mass stands for them only roughly. The polaron's binding and mass count as no value, since so strongly coupled a carrier may well trap itself and hop, which a large polaron's model doesn't describe.", "Each band within 0.12 eV of an edge is calculated out to 0.4 Å⁻¹ from it, and interpolated smoothly between the calculated directions. The conductivity mass is from the carriers' mean squared speed in those bands, by Boltzmann's weights. Their kT is set to two fifths of the phonons' energy, so that a parabolic band's current would be carried at that energy.", "For the coupling and the range of masses, a band is taken as a parabola in each direction, which understates α and the polaron's mass where it flattens further out. Where it doesn't reach the phonons' energy, the parabola is fitted where it comes nearest to that, and is rough. In the coupling, a split-off band counts by its Boltzmann factor at 300 K, or is left out if it's over 0.04 eV away and flat in some direction. A polaron's mass is the conductivity mass times the factor that Feynman's whole solution gives for the ellipsoid that best fits its band."]}, "run_times": {"this_property": ["r²SCAN DFPT Γ-point phonons, permittivity and Born charges with their ground state (14 atoms, 72 k-points, 72-point k-mesh for the density and further k-points of its own for the field's response): 21 s on 16 vCPUs (AMD EPYC).", "r²SCAN single point with band energies, 2 runs (14 atoms, 72 k-points): 14 s (bands at 56 k-points) and 16 s (bands at 70 k-points) on 4 vCPUs (AMD EPYC).", "Together these used 7.6 vCPU-minutes."]}}